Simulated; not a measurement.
{"formula": "Ba2TeSe", "space_group": "R-3m", "property": "orbital make-up of the electronic states", "method": {"name": "r²SCAN+rVV10, with Löwdin's projections of the states", "program": "our DFT code", "known_error": "In our tests on 61 crystals, our DFT code and VASP agreed within 0.05 eV on a centre and 1 point on a share nine times in ten, but another choice of orbitals often changes a share by 10 to 60% of itself, and typically moves a centre by 0.1 eV, or by 0.3 for an early metal's d and 0.7 for a metal's p."}, "notes": ["Our DFT code projects the states on free atoms' orbitals, made orthogonal by Löwdin's method, and our own script averages over energy, so counts and shares are approximate.", "A shell's centre is the mean energy of the middle 80% of its filled states, over all its element's atoms, and its marks are the means around their 10% and 90% points. Its count includes its share of the bonds, so a formally empty shell has one too.", "Energies are from the valence-band top, and states are counted down to −17 eV. A shell may have gaps between its marks, so its centre is a mean and needn't be a level. Weight in a distant band can pull a mark far out, and the centre too.", "The shares of the highest filled and the lowest empty state are means over any states that are degenerate with them. Those within 0.3 eV can differ, since a flatter band nearby can outweigh that state.", "The rest of the states lies in shells that aren't named, such as most elements' outer s, or in no orbital, as between the atoms. Most metals' empty p shells aren't projected on, so their neighbours' counts and shares take in part of that weight.", "The empty d shell of Ba is projected on for the shares, and not for the counts.", "The d shell of Ba is wide enough to take in part of the neighbours' states, so its weight in the filled states can be too high.", "These states are calculated without spin–orbit coupling, which would split Ba 5p, Se 4p and Te 5p.", "The remaining notes are on the crystal's structure and ground state.", "The gap in r²SCAN+rVV10 is typically 20 to 30% too narrow, by our tests.", "With spin–orbit coupling a gap in r²SCAN+rVV10 is usually too narrow, so it needn't be nearer the real one than the gap without."], "values": {"filled_shells": {"Ba 5p": {"electrons_per_atom": 6.0, "centre_eV": -12.39, "lower_mark_eV": -12.8, "upper_mark_eV": -11.8}, "Te 5s": {"electrons_per_atom": 1.9, "centre_eV": -9.15, "lower_mark_eV": -10.2, "upper_mark_eV": -9.1}, "Te 5p": {"electrons_per_atom": 5.4, "centre_eV": -0.84, "lower_mark_eV": -1.7, "upper_mark_eV": -0.4}, "Se 4p": {"electrons_per_atom": 5.5, "centre_eV": -1.24, "lower_mark_eV": -1.8, "upper_mark_eV": -0.7}}, "shares_within_0.3_eV_of_the_valence_band_top_percent": {"Te 5p": 68, "Se 4p": 20, "Ba 5d": 9, "the rest": 2}, "shares_within_0.3_eV_of_the_conduction_band_bottom_percent": {"Ba 5d": 95, "Te 5p": 1, "Se 4p": 1, "the rest": 3}, "shares_of_the_highest_filled_state_percent": {"Te 5p": 71, "Se 4p": 24, "Ba 5d": 3, "the rest": 2}, "shares_of_the_lowest_empty_state_percent": {"Ba 5d": 98, "the rest": 2}}, "structure": {"cell": {"a": 4.81, "c": 23.646}, "sites": [["Ba", "6c", 0, 0, 0.2451], ["Te", "3a", 0, 0, 0], ["Se", "3b", 0, 0, 0.5]], "relaxed_in": "r²SCAN+rVV10", "starting_structure": "a calculated one from the Alexandria database"}, "ground_state": {"method": "r²SCAN+rVV10", "program": "our DFT code", "energy_above_hull_meV_per_atom": 12, "magnetic_order": "none"}, "notes_on_the_results": {"notes": ["The highest energy at which Ba 5p holds most of the states is −12.24 eV, and the next band begins 1.15 eV above that."]}, "run_times": {"this_property": ["Our DFT code, r²SCAN+rVV10 single point with density of states, 2 runs (4 atoms, 6×6×6 k-mesh, 14×14×14 k-mesh for the density of states): 14 to 15 s each on 16 vCPUs (AMD EPYC).", "Of these, the runs added for the analysis of the shells (methods run: r²SCAN+rVV10) used 4.0 vCPU-minutes.", "Of these, the runs added for the analysis of the band edges (methods run: r²SCAN+rVV10) used 3.7 vCPU-minutes.", "A calculation may also rest on runs that weren't added for it."]}}